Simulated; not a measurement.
{"material": "amorphous SiO₂/largely crystalline HfO₂ with an oxide layer of Mg", "family": "dipole layers between amorphous silica and largely crystalline hafnia", "design": {"dopant": "Mg", "codopant": null, "share": 50}, "added_cations_1e14_per_cm2": {"Mg": 7.26}, "method": "Learned potentials made this structure. NEP89 quenched the two films, and PET-MAD relaxed them, and then, with every mass set to 25 u, melted the middle of the stack at 5000 K, held it at 3200 K for 4.5 ps, cooled it to 1400 K in 9 ps and then to 100 K, and relaxed it. r²SCAN at 500 eV (PAW, Γ point, dipole correction) then relaxed it for up to 12 steps, towards 0.12 eV/Å. Atoms tagged 0 stayed where the potentials put them, and those tagged 2 moved as one body. A threshold shift is the vacuum step of a blank, which is the same stack with a layer of HfO₂, less this stack's.", "check_against_measurements": "This method missed its check: for six elements, differences between mean shifts were 0.32 V off, where 0.25 was allowed and predicting no change gives 0.44. That supports a large change's direction, and not its size. The other quantities are unchecked.", "limits": "There is no silicon channel, gate metal or fixed charge, and the layer was put at the interface by hand. The potentials have no explicit long-range electrostatics. PET-MAD's energies favour large dipoles more than r²SCAN's do, so it probably exaggerates differences between layers. The slab's free faces can set its gap.", "note": "This is one small glass. Its step scatters by about 0.8 V from glass to glass, so only the mean of many is a prediction. A state's shares are as the DFT code divides it among the atoms, and another division would give other shares.", "caution": "Some of these results are doubtful; see the notes after them.", "zero_of_the_shifts": "The blank only adds HfO₂ to HfO₂, which should shift nothing, yet its vacuum step lies 0.26 ± 0.05 V from that of the stack with no layer, for an unknown cause. So the zero of these shifts is unsure by about that much, and those from the blank were mostly more negative than the measured ones.", "threshold_shift_of_all_cells_V": {"mean": -0.404, "standard_error": 0.085, "cells": 128, "mean_from_the_stack_with_no_layer": -0.139}, "r2SCAN": {"vacuum_step_hafnia_less_silica_eV": -0.928, "slab_gap_eV": 4.183, "highest_filled_state_shares": {"O": 0.94, "Si": 0.03, "Hf": 0.02, "Mg": 0.01}, "lowest_empty_state_shares": {"O": 0.57, "Si": 0.05, "Hf": 0.24, "Mg": 0.14}, "threshold_shift_V": 0.161, "largest_force_left_eV_per_angstrom": 1.081, "dopants": {"Mg": {"effective_coordination_number": 3.92, "oxygen_bond_angstrom": 2.016, "share_of_its_oxygens_on_Si": 0.5, "share_of_its_oxygens_on_Hf": 0.54}}, "Si_O_Si_bridges": 42, "oxygens_on_one_Si": 12, "O_O_bonds": 0}, "structure_from_the_learned_potentials": {"cell_angstrom": [10.5, 10.5, 28.0], "elements": "O Si Si O O Si Si O O Si O O O O O O Si Si O O O O O Si O O O O O Si O O Si Si Si O O O O O Si O Si O O Si O Si O O O O O O Si Si Si O Si O Si O O O O O Si Si Si O O O O O Hf O O O O O Hf O Hf O Hf O O O O Hf O O O O O Hf O Hf Hf O Hf O O Hf Hf O O O O Hf O O Hf O O Hf Hf O Hf Hf O Hf Hf O O O Hf O O O O Hf O Hf O O Hf Hf O O O O O O O Mg Mg O Mg Mg Mg O Mg O O Mg Mg O O O", "tags": "1000100101101101111100110000111110100111001011001001100111001011001001112222122121212212112222211222212112121122122112121111112121122112221111111111111111111111", "positions_angstrom": [[2.167, 1.578, 13.346], [0.858, 0.258, 6.542], [0.683, 7.931, 6.194], [0.767, 7.976, 7.824], [4.869, 2.968, 11.782], [5.648, 7.048, 6.448], [1.409, 3.101, 6.607], [3.595, 6.824, 10.35], [6.904, 7.275, 5.396], [0.973, 2.198, 12.431], [3.202, 8.83, 16.055], [8.52, 2.298, 8.069], [4.271, 5.929, 12.898], [5.402, 0.465, 11.521], [2.857, 6.079, 7.914], [0.211, 3.279, 13.378], [0.506, 6.395, 11.57], [4.956, 1.776, 10.671], [8.212, 7.649, 10.954], [1.866, 8.82, 10.109], [10.346, 3.455, 6.348], [1.143, 9.414, 5.66], [2.666, 6.653, 14.791], [9.271, 8.83, 11.029], [4.306, 6.373, 5.792], [8.108, 4.556, 6.848], [7.948, 8.412, 7.481], [8.141, 2.042, 5.596], [8.488, 10.04, 11.78], [7.499, 2.469, 9.327], [9.599, 5.539, 11.628], [1.354, 2.769, 10.935], [3.261, 8.384, 10.791], [8.178, 8.204, 5.86], [5.686, 9.49, 10.826], [1.36, 10.481, 8.065], [1.685, 6.778, 5.666], [3.522, 1.774, 9.855], [6.688, 9.47, 9.516], [1.102, 6.144, 10.063], [8.206, 0.493, 6.15], [6.148, 6.028, 7.596], [8.771, 1.158, 11.963], [6.993, 0.261, 7.244], [0.05, 8.02, 11.852], [1.94, 7.874, 15.609], [1.627, 2.932, 8.194], [8.802, 3.104, 6.673], [9.951, 9.371, 9.663], [5.395, 8.51, 7.178], [6.852, 3.969, 9.099], [8.439, 2.029, 10.585], [4.288, 9.302, 9.995], [9.749, 0.4, 6.664], [2.838, 5.842, 6.32], [2.368, 2.895, 9.671], [8.212, 6.052, 10.812], [7.086, 5.232, 11.551], [6.639, 9.308, 7.913], [1.596, 1.596, 5.974], [2.873, 5.577, 13.616], [2.412, 4.269, 6.034], [3.044, 8.595, 12.376], [6.071, 1.741, 9.483], [9.667, 7.594, 5.67], [8.064, 9.692, 5.155], [2.613, 5.865, 9.493], [0.899, 9.18, 8.915], [7.376, 5.182, 8.165], [8.394, 5.907, 9.19], [10.437, 0.95, 12.134], [3.11, 4.36, 9.854], [4.62, 6.579, 21.034], [4.29, 8.328, 22.845], [3.141, 10.078, 22.419], [7.098, 4.829, 22.798], [8.555, 4.807, 18.98], [9.543, 8.331, 22.842], [7.141, 10.082, 20.839], [7.889, 4.637, 14.538], [0.477, 1.329, 21.312], [8.843, 2.984, 17.198], [5.734, 4.828, 21.32], [8.565, 8.326, 18.776], [3.144, 3.078, 22.416], [1.846, 4.834, 22.795], [6.203, 6.548, 17.353], [7.147, 6.573, 20.837], [3.222, 1.129, 18.34], [7.281, 10.04, 18.66], [4.617, 3.079, 21.026], [4.616, 10.081, 21.034], [9.868, 6.582, 21.029], [1.845, 1.329, 22.785], [9.542, 4.834, 22.845], [2.057, 10.014, 18.752], [3.687, 6.459, 17.275], [8.397, 6.579, 22.422], [5.732, 1.331, 21.324], [9.54, 1.324, 22.84], [8.395, 3.08, 22.427], [5.721, 10.081, 17.199], [1.892, 3.083, 20.832], [2.169, 3.073, 18.565], [4.768, 4.793, 17.554], [7.147, 3.079, 20.841], [3.594, 3.192, 17.088], [9.868, 3.083, 21.037], [0.764, 1.465, 19.184], [9.891, 1.216, 17.638], [9.861, 10.079, 21.024], [7.101, 8.328, 22.791], [6.96, 6.155, 15.478], [1.892, 10.076, 20.832], [1.896, 6.578, 20.832], [7.406, 2.997, 18.8], [7.546, 6.667, 18.821], [4.286, 1.333, 22.845], [4.827, 8.21, 17.11], [3.144, 6.578, 22.42], [0.85, 3.106, 16.867], [4.881, 1.483, 17.093], [2.207, 6.683, 18.689], [5.762, 7.736, 15.123], [0.716, 4.922, 18.921], [0.742, 10.198, 17.285], [0.482, 4.833, 21.318], [2.892, 4.053, 14.118], [1.848, 8.331, 22.789], [5.511, 4.854, 15.593], [0.81, 8.283, 19.227], [8.395, 10.078, 22.421], [7.098, 1.333, 22.8], [9.841, 4.708, 17.457], [6.044, 8.311, 19.145], [4.288, 4.824, 22.84], [0.481, 8.332, 21.314], [5.73, 8.33, 21.32], [3.197, 4.78, 19.011], [5.988, 1.362, 19.113], [5.996, 4.705, 19.196], [8.537, 1.276, 19.126], [8.644, 10.247, 17.12], [3.346, 8.476, 18.695], [8.71, 6.278, 16.818], [3.982, 2.407, 13.56], [4.727, 7.85, 13.415], [5.819, 8.39, 11.937], [5.193, 4.915, 11.549], [1.321, 9.33, 13.0], [6.58, 3.177, 15.126], [0.896, 8.668, 14.709], [1.468, 3.058, 14.944], [5.053, 1.84, 15.107], [6.24, 2.998, 17.159], [10.064, 8.546, 17.477], [8.83, 3.918, 13.038], [8.131, 2.033, 13.124], [1.112, 7.168, 16.903], [1.56, 5.864, 12.629]]}, "structure_after_r2SCAN": {"cell_angstrom": [10.5, 10.5, 28.0], "elements": "O Si Si O O Si Si O O Si O O O O O O Si Si O O O O O Si O O O O O Si O O Si Si Si O O O O O Si O Si O O Si O Si O O O O O O Si Si Si O Si O Si O O O O O Si Si Si O O O O O Hf O O O O O Hf O Hf O Hf O O O O Hf O O O O O Hf O Hf Hf O Hf O O Hf Hf O O O O Hf O O Hf O O Hf Hf O Hf Hf O Hf Hf O O O Hf O O O O Hf O Hf O O Hf Hf O O O O O O O Mg Mg O Mg Mg Mg O Mg O O Mg Mg O O O", "tags": "1000100101101101111100110000111110100111001011001001100111001011001001112222122121212212112222211222212112121122122112121111112121122112221111111111111111111111", "positions_angstrom": [[2.317, 1.211, 13.047], [0.858, 0.258, 6.542], [0.683, 7.931, 6.194], [0.767, 7.976, 7.824], [5.012, 2.952, 11.534], [5.648, 7.048, 6.448], [1.409, 3.101, 6.607], [3.584, 6.871, 10.257], [6.904, 7.275, 5.396], [1.102, 2.108, 12.356], [3.369, 8.673, 15.538], [8.52, 2.298, 8.069], [4.361, 5.91, 12.579], [5.426, 0.474, 11.424], [2.857, 6.079, 7.914], [0.514, 3.159, 13.426], [0.535, 6.396, 11.458], [4.998, 1.729, 10.479], [8.254, 7.649, 10.937], [1.894, 8.88, 10.092], [10.346, 3.455, 6.348], [1.143, 9.414, 5.66], [2.737, 6.422, 14.487], [9.334, 8.818, 11.052], [4.306, 6.373, 5.792], [8.108, 4.556, 6.848], [7.948, 8.412, 7.481], [8.141, 2.042, 5.596], [8.528, 10.034, 11.809], [7.497, 2.459, 9.304], [9.652, 5.485, 11.568], [1.428, 2.75, 10.892], [3.298, 8.42, 10.707], [8.178, 8.204, 5.86], [5.725, 9.482, 10.767], [1.36, 10.481, 8.065], [1.685, 6.778, 5.666], [3.545, 1.755, 9.726], [6.758, 9.483, 9.501], [1.076, 6.141, 9.93], [8.206, 0.493, 6.15], [6.148, 6.028, 7.596], [8.774, 1.153, 11.971], [6.993, 0.261, 7.244], [0.086, 7.953, 11.762], [2.057, 7.732, 15.196], [1.627, 2.932, 8.194], [8.802, 3.104, 6.673], [9.963, 9.4, 9.67], [5.395, 8.51, 7.178], [6.852, 3.969, 9.099], [8.348, 2.021, 10.619], [4.344, 9.312, 9.9], [9.749, 0.4, 6.664], [2.838, 5.842, 6.32], [2.414, 2.904, 9.622], [8.256, 6.056, 10.803], [7.13, 5.274, 11.574], [6.639, 9.308, 7.913], [1.596, 1.596, 5.974], [3.0, 5.434, 13.257], [2.412, 4.269, 6.034], [3.18, 8.659, 12.29], [6.09, 1.685, 9.294], [9.667, 7.594, 5.67], [8.064, 9.692, 5.155], [2.608, 5.871, 9.47], [0.899, 9.18, 8.915], [7.376, 5.182, 8.165], [8.408, 5.894, 9.177], [10.432, 1.01, 12.051], [3.144, 4.37, 9.827], [4.696, 6.43, 20.537], [4.366, 8.179, 22.348], [3.217, 9.93, 21.922], [7.174, 4.68, 22.302], [8.595, 4.693, 18.446], [9.619, 8.182, 22.345], [7.217, 9.933, 20.342], [8.399, 4.567, 14.549], [0.553, 1.18, 20.816], [8.856, 2.84, 16.713], [5.81, 4.679, 20.824], [8.683, 8.313, 18.364], [3.22, 2.929, 21.92], [1.922, 4.685, 22.298], [6.344, 6.301, 16.926], [7.223, 6.424, 20.34], [3.29, 1.015, 17.86], [7.382, 9.952, 18.161], [4.693, 2.93, 20.529], [4.692, 9.932, 20.538], [9.944, 6.433, 20.532], [1.921, 1.18, 22.288], [9.618, 4.685, 22.348], [2.108, 9.864, 18.264], [3.839, 6.306, 16.839], [8.473, 6.43, 21.925], [5.808, 1.182, 20.827], [9.616, 1.176, 22.344], [8.471, 2.931, 21.93], [5.793, 9.946, 16.741], [1.968, 2.934, 20.336], [2.229, 2.898, 18.11], [4.864, 4.594, 17.017], [7.223, 2.93, 20.344], [3.543, 3.037, 16.417], [9.944, 2.934, 20.54], [0.84, 1.287, 18.709], [9.95, 1.102, 17.15], [9.937, 9.93, 20.527], [7.177, 8.18, 22.294], [7.127, 6.045, 15.089], [1.968, 9.927, 20.335], [1.972, 6.429, 20.336], [7.46, 2.875, 18.316], [7.712, 6.624, 18.358], [4.362, 1.184, 22.348], [4.971, 8.039, 16.702], [3.22, 6.429, 21.923], [0.859, 2.927, 16.528], [4.968, 1.305, 16.641], [2.307, 6.519, 18.215], [5.92, 7.632, 14.813], [0.766, 4.81, 18.402], [0.794, 10.058, 16.796], [0.558, 4.684, 20.821], [3.115, 3.865, 13.623], [1.924, 8.182, 22.292], [5.756, 4.672, 15.037], [0.905, 8.139, 18.74], [8.471, 9.929, 21.924], [7.174, 1.184, 22.303], [9.859, 4.599, 16.934], [6.146, 8.15, 18.621], [4.364, 4.676, 22.343], [0.557, 8.183, 20.817], [5.806, 8.181, 20.824], [3.29, 4.566, 18.469], [6.062, 1.222, 18.623], [6.017, 4.482, 18.707], [8.621, 1.144, 18.658], [8.662, 10.188, 16.58], [3.422, 8.348, 18.193], [8.917, 6.396, 16.486], [4.209, 2.226, 13.216], [4.759, 7.782, 13.255], [5.895, 8.378, 11.847], [5.296, 4.857, 11.308], [1.82, 9.826, 13.119], [6.99, 2.901, 14.709], [1.016, 8.607, 14.371], [1.947, 3.038, 14.922], [5.289, 1.612, 14.666], [6.257, 2.85, 16.7], [10.132, 8.359, 16.946], [9.23, 3.913, 12.995], [8.22, 2.079, 13.17], [1.251, 7.024, 16.474], [1.638, 5.719, 12.378]]}, "notes_on_the_results": {"known_limit": "The melt's height was fixed by an assumed volume for each oxide, mostly near its crystal's, so the added thickness largely repeats that input, and says little about which volumes suit a glass. Also, the blank's own HfO₂ opens about two Si–O–Si bridges a cell, and leaves about four more oxygens on one Si, so a gain in bridges against the blank needn't mean that a layer makes any. "}, "run_times": ["melt and quench of 2 cells with the learned potential PET-MAD, 64 runs (160 atoms): 1,959 to 4,689 s each on 4 vCPUs (AMD EPYC, Intel Xeon).", "r²SCAN relaxation, 128 runs (160 atoms): 95 to 532 s each on 16 vCPUs (AMD EPYC, Intel Xeon).", "HSE06 single point, 4 runs (160 atoms): 400 to 609 s each on 16 vCPUs (AMD EPYC, Intel Xeon)."]}